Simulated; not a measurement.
{"formula": "BaHfBr6", "space_group": "C2/m", "property": "relaxed structure and formation energy", "method": {"name": "r²SCAN+rVV10", "program": "dft", "known_error": "On layered crystals in our tests, it missed measured formation enthalpies by 0.08 eV per atom and volumes by 1.9% on average. Its competing phases and elements may have used any of our builds. Put on one zero, their energies agreed within 0.13 meV per atom in nine of ten, but about one magnetic run in fifty ended in another state."}, "notes": ["The values with spin–orbit coupling rest on a further run, with no atom moved. All the others leave it out.", "The hull is built from a list of measured and predicted phases of these elements, in the same method. Most of those were relaxed by a learned potential and then loosely by DFT, which in a few left the potential's cell as it was.", "In our tests the cohesive energies of 22 transition metals missed by 0.4 eV per atom on average, and a compound carries its elements' errors in proportion.", "A label such as Br1 counts that element's sites, in the structure's order.", "The formation energy is relative to bcc Ba, hcp Hf and solid Br₂.", "Our list of phases has no other structure of this formula, so none was compared.", "The gap of a halide in r²SCAN+rVV10 is typically 25 to 35% too narrow, by our tests."], "caution": "Some of these results are doubtful; see the notes after them.", "values": {"formation_energy_eV_per_atom": -1.892, "energy_above_hull_meV_per_atom": 47, "cohesive_energy_eV_per_atom": 4.12, "band_gap_eV": 3.21, "gap_is_direct": false, "least_direct_gap_eV": 3.44, "density_g_per_cm3": 4.89, "volume_Å3_per_atom": 33.79, "magnetic_order": "none", "formation_energy_with_spin_orbit_eV_per_atom": -1.889, "band_gap_with_spin_orbit_eV": 3.15, "least_direct_gap_with_spin_orbit_eV": 3.37, "dimensions_of_bonding": 2, "is_polar": false, "nearest_neighbours_Å": {"Hf–Br": 2.58, "Ba–Br": 3.23}, "neighbours": {"Ba": "6 Br (2 at 3.23 and 4 at 3.32 Å) [6 more Br at 4.19 to 4.20 Å]", "Hf": "6 Br (2 at 2.58 and 4 at 2.61 Å) [HfBr₆ octahedron]", "Br1": "1 Hf at 2.58 Å and 1 Ba at 3.23 Å", "Br2": "1 Hf at 2.61 Å and 1 Ba at 3.32 Å"}, "lowest_mixture_of_other_formulas": [{"formula": "HfBr4", "space_group": "P2/c", "share_of_atoms": 0.625, "formation_energy_eV_per_atom": -1.57, "structure_is_by_analogy": true}, {"formula": "BaBr2", "space_group": "Pnma", "share_of_atoms": 0.375, "formation_energy_eV_per_atom": -2.556, "structure_is_from": "the Materials Project"}], "energy_above_that_mixture_meV_per_atom": 47}, "structure": {"cell": {"a": 7.797, "b": 10.873, "c": 6.593, "beta": 104.74}, "sites": [["Ba", "2a", 0, 0, 0], ["Hf", "2d", 0, 0.5, 0.5], ["Br", "4i", 0.225, 0, 0.6506], ["Br", "8j", 0.1506, 0.3309, 0.7672]], "relaxed_in": "r²SCAN+rVV10", "before_relaxation": {"source": "a calculated one from the Alexandria database", "space_group": "C2/m", "cell": {"a": 7.587, "b": 12.276, "c": 7.134, "beta": 105.23}, "sites": [["Ba", "2a", 0, 0, 0], ["Hf", "2d", 0, 0.5, 0.5], ["Br", "4i", 0.2498, 0, 0.6917], ["Br", "8j", 0.1817, 0.3471, 0.7301]]}}, "notes_on_the_results": {"notes": ["DFT reaches this structure both by itself and after a learned potential has taken the relaxation's first steps. No distortion of lower symmetry was looked for, except any that an order of spins or orbitals brings, so the crystal may be unstable against one.", "The crystal's relaxation moved far from the starting structure.", "Through its 6 Br, Ba shares edges with 2 Hf, and corners with 2 Hf. Through its 6 Br, Hf shares edges with 2 Ba, and corners with 2 Ba.", "The strongest bonds, judged by their lengths, form layers, and the shortest contact between those is Br–Br at 3.54 Å.", "No moments survive from a start with parallel spins.", "The band gap is indirect, from the zone-boundary point k = (0, 0, 0.5) to the zone-boundary point k = (0, 1, 0). The least direct gap lies at a point near k = (0.44, 0, 0.4). Here k is in the reciprocal axes of the conventional cell."]}, "run_times": {"relaxation_and_ground_state": ["The learned potential PET-MAD, first guess at the structure, which DFT may not use (8 atoms): 17 s on 4 vCPUs (Intel Xeon).", "r²SCAN+rVV10 single point, 3 runs (8 atoms): from 9 s (36 k-points, spin-polarised) to 17 s (30 k-points, spin-polarised) on 4 vCPUs, summing to 38 s.", "r²SCAN+rVV10 relaxation, 3 runs (8 atoms): from 9 s (3×3×3 k-mesh, 7 steps) to 36 s (36 k-points, 8 steps) on 4 vCPUs, summing to 57 s.", "r²SCAN+rVV10 relaxation (8 atoms, 150 k-points, 2 steps): 9 s on 16 vCPUs (Intel Xeon).", "r²SCAN+rVV10 single point with band energies (8 atoms, 36 k-points, bands at 66 k-points): 8 s on 16 vCPUs (Intel Xeon).", "r²SCAN+rVV10 single point with band energies, 2 runs (8 atoms, 36 k-points): 6 s (bands at 22 k-points) and 21 s (bands at 33 k-points) on 4 vCPUs.", "r²SCAN+rVV10+SOC single point with band energies (8 atoms, 3×3×3 k-mesh, bands at 13 k-points): 5 s on 16 vCPUs (Intel Xeon).", "Together these used 15 vCPU-minutes."]}}